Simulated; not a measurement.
{"formula": "MgPdSn", "space_group": "Pnma", "property": "Bader charges", "method": {"name": "r²SCAN, with Bader's analysis of the density", "program": "our DFT code", "known_error": "In our tests on over 100 crystals, our DFT code's and VASP's mean charges of an element differed by 0.01 e in the median, and by about 0.3 e at most, in perchlorates, where our DFT code's match a calculation with all the electrons."}, "notes": ["A Bader charge is not an oxidation state: in a salt it's usually smaller, and in an alloy it also counts how the atoms share the space.", "Our own script averages the atoms' charges, and gives any maximum of the density on a bond between two like atoms of a non-metal or metalloid to those atoms.", "Electrons between the atoms, as in an electride, count as an atom's unless the density has a maximum there.", "The values leave out spin–orbit coupling."], "values": {"mean_charges_e": {"Mg": 1.58, "Pd": -1.22, "Sn": -0.36}, "mean_basin_volumes_Å3": {"Mg": 7.1, "Pd": 25.1, "Sn": 28.3}}, "structure": {"cell": {"a": 6.998, "b": 4.651, "c": 7.434}, "sites": [["Mg", "4c", 0.0248, 0.25, 0.2086], ["Pd", "4c", 0.347, 0.25, 0.958], ["Sn", "4c", 0.2247, 0.25, 0.616]], "relaxed_in": "r²SCAN", "starting_structure": "a calculated one from the Alexandria database"}, "ground_state": {"method": "r²SCAN", "program": "our DFT code", "energy_above_hull_meV_per_atom": 88, "magnetic_order": "none"}, "notes_on_the_results": {"notes": ["The remaining notes are on the crystal's structure and ground state.", "The crystal lies 88 meV per atom above another structure of this formula, one from OQMD in space group F-43m."]}, "run_times": {"this_property": ["Our DFT code, r²SCAN single point with Bader charges (12 atoms, 400 k-points): 21 s on 16 vCPUs (Intel Xeon)."]}}